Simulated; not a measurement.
{"formula": "ZrNiAu", "space_group": "I4mm", "property": "orbital make-up of the electronic states", "method": {"name": "r²SCAN, with Löwdin's projections of the states", "program": "our DFT code", "known_error": "In our tests on 61 crystals, our DFT code and VASP agreed within 0.05 eV on a centre and 1 point on a share nine times in ten, but another choice of orbitals often changes a share by 10 to 60% of itself, and typically moves a centre by 0.1 eV, or by 0.3 for an early metal's d and 0.7 for a metal's p."}, "notes": ["Our DFT code projects the states on free atoms' orbitals, made orthogonal by Löwdin's method, and our own script averages over energy, so counts and shares are approximate.", "A shell's centre is the mean energy of the middle 80% of its filled states, over all its element's atoms, and its marks are the means around their 10% and 90% points. Its count includes its share of the bonds, so a formally empty shell has one too.", "Energies are from the Fermi level, and states are counted down to −12 eV, or −17 for Zr 4d. A shell may have gaps between its marks, so its centre is a mean and needn't be a level. Weight in a distant band can pull a mark far out, and the centre too.", "Densities of states are of both spins, and are converged to about 5%, except beside narrow peaks and in dips. Those at the Fermi level are averaged over about 0.1 eV, so beside a steep edge they take in its tail.", "The rest of the states lies in shells that aren't named, such as most elements' outer s, or in no orbital, as between the atoms. Most metals' empty p shells aren't projected on, so their neighbours' counts and shares take in part of that weight.", "These states are calculated without spin–orbit coupling, which would split Au 5d."], "values": {"filled_shells": {"Zr 4d": {"electrons_per_atom": 3.2, "centre_eV": -2.76, "lower_mark_eV": -6.0, "upper_mark_eV": -0.7}, "Ni 3d": {"electrons_per_atom": 8.9, "centre_eV": -1.71, "lower_mark_eV": -2.8, "upper_mark_eV": -1.0}, "Au 5d": {"electrons_per_atom": 9.5, "centre_eV": -5.45, "lower_mark_eV": -6.2, "upper_mark_eV": -3.6}}, "states_at_the_fermi_level_per_eV_per_atom": 0.39, "mean_states_per_eV_per_atom_in_ranges_from_the_fermi_level": {"−1.5 to 0 eV": 1.13, "−0.3 to 0 eV": 0.39, "0 to 0.3 eV": 0.4, "0 to 1.5 eV": 0.51}, "shares_at_the_fermi_level_percent": {"Zr 4d": 45, "Ni 3d": 23, "Au 5d": 3, "the rest": 29}, "states_at_the_fermi_level_per_eV_per_atom_of_its_element": {"Zr 4d": 0.51, "Ni 3d": 0.26, "Au 5d": 0.04}}, "structure": {"cell": {"a": 3.406, "c": 8.557}, "sites": [["Zr", "2a", 0, 0, 0], ["Ni", "2a", 0, 0, 0.3483], ["Au", "2a", 0, 0, 0.6777]], "relaxed_in": "r²SCAN", "starting_structure": "a calculated one, made by putting other elements into a structure from the Materials Project or the Crystallography Open Database and relaxing it with the learned potential PET-OMat"}, "ground_state": {"method": "r²SCAN", "program": "our DFT code", "energy_above_hull_meV_per_atom": 39, "magnetic_order": "none"}, "notes_on_the_results": {"notes": ["Within 1.5 eV of the Fermi level the density of states, per eV and atom and averaged over about 0.1 eV, is highest (3.05) at −1.40 eV. It stays above half of that from −2.33 to −1.12 eV, which reaches beyond those 1.5 eV. Within 1.5 eV of the Fermi level it is lowest (0.27) at +0.50 eV."]}, "run_times": {"this_property": ["Our DFT code, r²SCAN single point with density of states (3 atoms, 11×11×11 k-mesh, 21×21×21 k-mesh for the density of states): 34 s on 4 vCPUs (AMD EPYC)."]}}